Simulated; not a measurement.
{"formula": "Sr2Pd3InSb4", "space_group": "P-4m2", "property": "plasma frequency and Fermi velocity", "method": {"name": "r²SCAN+rVV10", "program": "The DFT code and BoltzTraP2 26.3.1", "known_error": "In our tests on 28 metals, its plasma frequencies missed the measured ones by 13% in the median and were mostly too high, most of all in the magnets Fe and FeSn, at 1.7 and 2.6 times the measured."}, "notes": ["BoltzTraP2 interpolated the bands from 9912 irreducible k-points. The sums over the Fermi surface are at 300 K, without spin–orbit coupling. The plasma frequency is Drude's, unscreened. All electrons are taken to have one mean free path λ, which isn't calculated. Correlations that make electrons heavier are left out."], "values": {"plasma_frequency_eV": 3.31, "rms_fermi_velocity_1e5_m_per_s": 5.18, "resistivity_times_mean_free_path_1e-16_ohm_m2": 25.1, "lowest_plasma_frequency_eV": 2.11, "highest_plasma_frequency_eV": 3.77, "resistivity_times_mean_free_path_along_best_axis_1e-16_ohm_m2": 19.9, "resistivity_times_mean_free_path_along_worst_axis_1e-16_ohm_m2": 52.6}, "structure": {"cell": {"a": 4.567, "c": 11.655}, "sites": [["Sr", "2g", 0, 0.5, 0.2581], ["Pd", "1a", 0, 0, 0], ["Pd", "2g", 0, 0.5, 0.6271], ["In", "1b", 0.5, 0.5, 0], ["Sb", "1c", 0.5, 0.5, 0.5], ["Sb", "1d", 0, 0, 0.5], ["Sb", "2g", 0, 0.5, 0.8525]], "relaxed_in": "r²SCAN+rVV10", "starting_structure": "a calculated one from the Alexandria database"}, "ground_state": {"method": "r²SCAN+rVV10", "program": "dft", "energy_above_hull_meV_per_atom": 60, "magnetic_order": "none"}, "notes_on_the_results": {"notes": ["The plasma frequency is 3.77 eV in the ab plane and 2.11 along c, with a root mean square of 3.31. On their own k-mesh, these sums have 0.38 states per eV and atom at the Fermi level.", "The resistivity times λ is 19.9 × 10⁻¹⁶ Ω m² in the ab plane and 52.6 along c, with a harmonic mean of 25.1."]}, "run_times": {"this_property": ["r²SCAN+rVV10 single point with band energies, 21 runs (10 atoms, 196 k-points): from 12 s (bands at 40 k-points) to 70 s (bands at 1,416 k-points) on 16 vCPUs (AMD EPYC), summing to 16 min.", "BoltzTraP2, band interpolation and Boltzmann transport, 5 runs (10 atoms): from 4 s (5 bands, 40 irreducible k-points) to 14 s (6 bands, 1,350 irreducible k-points) on 4 vCPUs (AMD EPYC), summing to 31 s.", "BoltzTraP2, band interpolation and Boltzmann transport, 2 runs (10 atoms, 6 bands): 61 s (3,696 irreducible k-points) and 8.6 min (9,912 irreducible k-points) on 32 vCPUs (AMD EPYC).", "Together these used 9.5 vCPU-hours."]}}